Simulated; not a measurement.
{"formula": "VI3", "space_group": "C2/c", "property": "effective masses", "method": {"name": "r²SCAN+U+rVV10 without spin–orbit coupling or phonons, as the bare bands' conductivity masses, averaged over each edge's carriers at 300 K", "program": "The DFT code and BoltzTraP2 26.3.1"}, "notes": ["A carrier's mass is the harmonic mean over directions.", "The distance to the next band is the least at one k-point, among the states within 0.1 eV of the edge.", "Spin–orbit coupling on its heavy atoms can change the masses markedly.", "The moments are held in their order, which a real crystal may have lost at 300 K. Another order, even of nearly the same energy, can halve or double a heavy mass.", "Values are capped at 50 mₑ. A heavier mass is only rough, and the interpolation's noise can make it far too light.", "These masses can depend strongly on the U, and with the same U two codes differed by a quarter in one of our tests. Real carriers in such a crystal may hop as small polarons, which are left out.", "The remaining notes are on the crystal's structure and ground state.", "In our tests on five chlorides and bromides, the gap in r²SCAN with a U was up to 1.5 eV too narrow.", "With spin–orbit coupling a gap in r²SCAN+U+rVV10 is usually too narrow, so it needn't be nearer the real one than the gap without.", "r²SCAN+U+rVV10 can choose the wrong magnetic order, or give one to a crystal that really has none.", "With a U, an order of the d orbitals can distort a crystal far more than it really does."], "caution": "Some of these results are doubtful; see the notes after them.", "structure": {"cell": {"a": 12.26, "b": 7.047, "c": 6.656, "beta": 91.17}, "sites": [["V", "4a", 0, 0, 0], ["I", "4e", 0, 0.3135, 0.25], ["I", "8f", 0.1566, 0.1572, 0.7465]], "relaxed_in": "r²SCAN+U+rVV10 (U = 1 eV on V)", "starting_structure": "a calculated one from the Open Quantum Materials Database"}, "values": {"electron_mass_mₑ": 26, "electron_masses_by_direction_mₑ": {"along b": 13, "along [101]": 34, "at 28° from c": "over 50"}, "electron_density_of_states_mass_mₑ": 19, "effective_density_of_conduction_states_at_300_K_per_cm3": 2e+21, "distance_to_the_next_conduction_band_of_its_spin_eV": 0.0, "hole_mass_mₑ": 1.2, "hole_masses_by_direction_mₑ": {"along b": 1.1, "normal to the bc plane": 1.2, "along c": 1.4}, "hole_density_of_states_mass_mₑ": 1.8, "effective_density_of_valence_states_at_300_K_per_cm3": 6.3e+19, "distance_to_the_next_valence_band_of_its_spin_eV": 0.0}, "ground_state": {"method": "r²SCAN+U+rVV10", "program": "dft", "energy_above_hull_meV_per_atom": 30, "magnetic_order": "antiferromagnetic"}, "notes_on_the_results": {"notes": ["Electrons: 13.1 mₑ along b, 33.7 along [101] and 120 at 28° from c, with a harmonic mean of 26.3. Their density-of-states mass, with all bands and valleys, is 18.7 mₑ. Two bands of one spin meet at the edge, to within 5 meV.", "The gap of these bands, 0.78 eV, is well under HSE06's, 1.66, but HSE06 can overstate the gaps of such compounds, so either may be the nearer.", "The magnetic cell is twice as large as the crystal's primitive cell. That folds the bands, so the next band can be the same one, brought from another wavevector.", "The remaining notes are on the crystal's structure and ground state.", "The crystal's relaxation began in space group P-62m with 8 atoms in the primitive cell, and didn't keep that symmetry.", "The crystal lies 30 meV per atom above another structure of this formula, one built by analogy with a form of VCl₃, in space group P-1."], "on_the_method": {"known_error": "We have no test on magnets or on bands as narrow as its electrons', whose masses depend strongly on the functional and the U, and whose real carriers often hop as small polarons."}}, "run_times": {"this_property": ["r²SCAN+U+rVV10 single point with band energies, 7 runs (16 atoms, 80 k-points, spin-polarised): from 45 s (bands at 113 k-points) to 4.6 min (bands at 300 k-points) on 16 vCPUs, summing to 16 min.", "BoltzTraP2, band interpolation and Boltzmann transport (16 atoms, 14 bands, 688 irreducible k-points): 40 s on 4 vCPUs (Intel Xeon).", "Together these used 4.4 vCPU-hours."]}}